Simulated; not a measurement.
{"formula": "Pd", "space_group": "Fm-3m", "property": "the elastic constants, and the bulk, shear and Young's moduli", "method": {"name": "small strains, starting from the crystal as relaxed in optB86b-vdW", "program": "VASP 6.6.1", "run_in": "optB86b-vdW", "as_run": ["VASP strained the relaxed crystal, in optB86b-vdW."], "in_general": "The cell is strained slightly along each independent direction, its atoms are relaxed, and the elastic constants are read from the stresses, in the ground state's own method and magnetic order. The moduli are Hill's means for a dense polycrystal at 0 K. They say how a perfect crystal gives at first, and nothing of when it yields or breaks. Our DFT code, VASP or ABINIT gives the forces and stresses, and our own scripts fit the constants to them. Outside our DFT code they also relax the atoms, and they correct VASP's stress for its cutoff."}, "notes": ["VASP strained the relaxed crystal, in optB86b-vdW."], "values": {"bulk_modulus_in_GPa": 184, "shear_modulus_in_GPa": 49, "Young's_modulus_in_GPa": 134}, "structure": {"cell": {"a": 3.909}, "sites": [["Pd", "4a", 0, 0, 0]], "relaxed_in": "optB86b-vdW", "starting_structure": "a measured one from the Crystallography Open Database"}, "notes_on_the_results": {"notes": ["Elastic constants in GPa (atoms relaxed under strains of about 2%): C₁₁ = 219, C₁₂ = 166, C₄₄ = 73.1.", "A polycrystal, by Hill's mean: bulk modulus 184 GPa, shear modulus 48.5 GPa, Young's modulus 134 GPa, Poisson's ratio 0.38."]}, "run_times": {"this_calculation": ["The learned potential PET-OMat, finite-difference Hessian to precondition DFT's relaxation, 3 runs (1 atom): 1 s each on 4 vCPUs, summing to 3 s.", "VASP, optB86b-vdW relaxation in a fixed cell for the elastic constants, 3 runs (1 atom, 29×29×29 k-mesh, spin-polarised, 1 step): 43 s to 6.7 min each on 16 vCPUs, summing to 11 min.", "Together these used 3.0 vCPU-hours."]}}